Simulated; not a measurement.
{"formula": "Sr2ScMoO6", "space_group": "P-1", "property": "Bader charges", "method": {"name": "r²SCAN+U (U = 2.7 eV on Mo), with Bader's analysis of the density", "program": "our DFT code", "known_error": "In our tests on over 100 crystals, our DFT code's and VASP's mean charges of an element differed by 0.01 e in the median, and by about 0.3 e at most, in perchlorates, where our DFT code's match a calculation with all the electrons."}, "notes": ["Sites are numbered by element in the order of the structure's list, and are given only where an element's atoms differ by 0.05 e or more.", "A Bader charge is not an oxidation state: in a salt it's usually smaller, and in an alloy it also counts how the atoms share the space.", "Our own script averages the atoms' charges, and gives any maximum of the density on a bond between two like atoms of a non-metal or metalloid to those atoms.", "The remaining notes are on the crystal's structure and ground state.", "The gap in r²SCAN+U may be too narrow, but a U on Mo or W can also open a gap in a crystal that is really a metal.", "r²SCAN+U can choose the wrong magnetic order, or give one to a crystal that really has none.", "A U can give moments to a compound with one d electron that really has none, as it does the metal SrVO₃, and VO₂, whose ions really pair.", "With a U, an order of the d orbitals can distort a crystal far more than it really does."], "structure": {"cell": {"a": 5.636, "b": 5.644, "c": 5.658, "alpha": 119.3, "beta": 118.97, "gamma": 91.26}, "sites": [["Sr", "2i", 0.2431, 0.7513, 0.4932], ["Sc", "1a", 0, 0, 0], ["Mo", "1e", 0.5, 0.5, 0], ["O", "2i", 0.2139, 0.7048, 0.9982], ["O", "2i", 0.2278, 0.2248, 0.509], ["O", "2i", 0.3254, 0.2499, 0.0494]], "relaxed_in": "r²SCAN+U (U = 2.7 eV on Mo)", "starting_structure": "a calculated one from the Open Quantum Materials Database"}, "values": {"mean_charges_e": {"Sr": 1.63, "Sc": 2.09, "Mo": 2.66, "O": -1.33}, "charges_of_unlike_sites_e": {"O1": -1.35, "O2": -1.35, "O3": -1.3}, "mean_basin_volumes_Å3": {"Sr": 16.1, "Sc": 8.1, "Mo": 9.1, "O": 13.3}}, "ground_state": {"method": "r²SCAN+U", "program": "our DFT code", "energy_above_hull_meV_per_atom": 0, "magnetic_order": "antiferromagnetic"}, "notes_on_the_results": {"notes": ["The remaining notes are on the crystal's structure and ground state.", "The crystal's relaxation began in space group Fm-3m with 10 atoms in the primitive cell, and didn't keep that symmetry."]}, "run_times": {"this_property": ["Our DFT code, r²SCAN+U single point with Bader charges (20 atoms, 192 k-points, spin-polarised): 2.4 min on 16 vCPUs (Intel Xeon)."]}}